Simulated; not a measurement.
{"material": "amorphous Ti₃₉Si₃₇Hf₂₄ oxide", "family": "amorphous high-κ oxides", "design": {"base": "Ti", "second": "Hf", "second_percent": 24, "third": "Si", "third_percent": 37, "fourth": null, "fourth_percent": 0, "nitrogen": 0}, "nominal_atomic_percent": {"Hf": 8.0, "O": 66.67, "Si": 12.33, "Ti": 13.0}, "method": "The learned potential PET-MAD-S 1.6 cooled 6 melts of about 100 atoms (starting temperature 3900 to 4400 K) at 85 to 96 K/ps, with its pressure corrected to DFT's, to 45% of their starting temperature, and then to 300 K in a few ps. r²SCAN+rVV10 then relaxed each glass's atoms and volume at 0 K. Springs kept the hot anions from pairing. So fast a quench leaves more disorder than a real glass has, and the composition may really crystallise or unmix. VASP then calculated the cells in r²SCAN+rVV10 at one k-point, without spin. A learned potential proposes how the ions follow a strain or a field, and directions in which it slides are pinned. That can leave one cell's modulus a fifth too high. The moduli are Voigt's averages, an upper bound. Neighbours are counted within 1.32 times the cation's usual distance to its three nearest anions, and their means are over the cations. The mean bond length averages each kind of bond's median. The formation energy is from the elements' crystals and molecules, with no correction. The electrons' responses are plain r²SCAN's. The spectrum is of independent electrons on a finer mesh, with the empty bands raised by HSE06's shift. Tauc's line is fitted where α is 30,000 to 200,000 per cm, and no gap is given where it ends well below the cells' lowest transitions. The index is at 633 nm, from ε∞ in a finite field, with that spectrum's dispersion.", "check_against_measurements": {"summary": "Against measurements on dense films and bulk glasses of oxides and oxynitrides, this method's mean error, and its root-mean-square error in a change, were: density 1% low and 5% (45 cases); Young's modulus 18% low and 21% (29 cases); index 1% high and 3% (34 cases); dielectric constant κ 3% low and 37% (76 cases); Tauc gap 13% low and 23% (31 cases, and 1 with no value). Over amorphous materials of all sorts, they were 1% high and 2% for 50 bond lengths, and 1% high and 13% for 53 coordination numbers. No formation energy or thermal conductivity was compared.", "properties": {"density": {"bar": "met", "least_change_taken_as_resolved": "12%"}, "Young's modulus": {"bar": "missed, with an error in a change of 21% (23% among films), against a bar of 11% and 64% for predicting no change", "least_change_taken_as_resolved": "26%"}, "refractive index": {"bar": "missed, with an error in a change of 4.1% among films, against a bar of 3.5% and 19% for predicting no change", "least_change_taken_as_resolved": "7%"}, "dielectric constant κ": {"bar": "missed, with an error in a change of 37% (45% among films), against a bar of 15% and 90% for predicting no change", "least_change_taken_as_resolved": "57%"}, "Tauc gap": {"bar": "missed, with an error in a change of 23%, against a bar of 9% and 39% for predicting no change", "least_change_taken_as_resolved": "26%"}, "mean bond length": {"bar": "missed, with an error in a change of 2.7% among films, against a bar of 2% and 22% for predicting no change", "least_change_taken_as_resolved": "4%"}, "mean coordination number": {"bar": "missed, with an error in a change of 13% (15% among films), against a bar of 10% and 69% for predicting no change", "least_change_taken_as_resolved": "17%"}}}, "density_g_per_cm3": {"mean": 4.585, "standard_error": 0.071, "cells": 6}, "youngs_modulus_gpa": {"mean": 99.606, "standard_error": 9.892, "cells": 5}, "refractive_index": {"mean": 1.955, "standard_error": 0.025, "cells": 4}, "static_dielectric_constant": {"mean": 13.052, "standard_error": 1.024, "cells": 4}, "tauc_gap_ev": {"mean": 4.338, "standard_error": 0.129, "cells": 4}, "mean_coordination": {"mean": 5.01, "standard_error": 0.06, "cells": 6}, "mean_bond_length_angstrom": {"mean": 1.883, "standard_error": 0.012, "cells": 6}, "formation_energy_ev_per_atom": {"mean": -3.245, "standard_error": 0.007, "cells": 6}, "neighbours": {"Hf": {"O": {"number": 6.292, "median_distance_angstrom": 2.115}}, "O": {"Hf": {"number": 0.755, "median_distance_angstrom": 2.115}, "Si": {"number": 0.745, "median_distance_angstrom": 1.625}, "Ti": {"number": 1.005, "median_distance_angstrom": 1.9}}, "Si": {"O": {"number": 4.027, "median_distance_angstrom": 1.625}}, "Ti": {"O": {"number": 5.154, "median_distance_angstrom": 1.9}}}, "spectrum": {"note": "Near and below the gap it includes the defect states that so fast a quench leaves.", "photon_energy_ev": [3.3, 3.8, 4.3, 4.8, 5.3, 5.8, 6.3, 6.8, 7.3], "epsilon_2": [0.0, 0.0, 0.024, 0.343, 1.302, 2.514, 3.125, 3.131, 3.119]}, "notes_on_the_results": {"remarks": ["Cell 3 gave no elastic constants. They came out unstable, which this method's noise can cause.", "HSE06's highest filled and lowest empty levels at Γ, which may be a defect's, lie 4.01, 4.42, 4.33, 4.61 eV apart in the cells. It puts the six levels on each side of the gap 1.25 eV further apart, on average, than r²SCAN does.", "Tauc's line is fitted to the cells' mean r²SCAN spectrum of independent electrons, raised by that much, where α is 30,000 to 200,000 cm⁻¹. α first reaches 10,000 cm⁻¹ at 4.50 eV and 100,000 cm⁻¹ at 5.15 eV.", "The cells' own indices are 2.020, 1.948, 1.952, 1.898, and those cells' mean density is 4.583 g/cm³."]}, "run_times": ["melt and quench on the learned potential PET-MAD-S 1.6, 6 runs (99 to 102 atoms): 3,396 to 4,796 s each on 4 vCPUs (Intel Xeon).", "r²SCAN+rVV10 relaxation in VASP, 6 runs (99 to 102 atoms): 335 to 1,222 s each on 16 vCPUs (Intel Xeon).", "r²SCAN response to a field in VASP, 4 runs (99 to 102 atoms): 822 to 1,012 s each on 16 vCPUs (Intel Xeon).", "r²SCAN+rVV10 force constants in VASP, 4 runs (99 to 102 atoms): 619 to 1,031 s each on 16 vCPUs (AMD EPYC, Intel Xeon).", "r²SCAN+rVV10 elastic constants in VASP, 5 runs (99 to 102 atoms): 996 to 2,788 s each on 16 vCPUs (AMD EPYC, Intel Xeon).", "HSE06 levels in VASP, 4 runs (99 to 102 atoms): 132 to 606 s each on 16 vCPUs (AMD EPYC, Intel Xeon).", "r²SCAN optical spectrum in VASP, 4 runs (99 to 102 atoms): 446 to 1,580 s each on 16 vCPUs (AMD EPYC, Intel Xeon).", "r²SCAN+rVV10 elastic constants in VASP, with no result: 1,642 s on 16 vCPUs (AMD EPYC)."]}